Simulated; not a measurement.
{"formula": "RbSmMo2O8", "space_group": "Pbcn", "property": "point defect", "of": {"defect": "Sm on Rb's site"}, "method": {"name": "HSE06 supercell at one k-point, with the atoms held where r²SCAN left them after a search in PBEsol, and corrected for its size, with the 4f electrons of Sm held in the core, as many as Sm³⁺ has", "program": "VASP 6.6.1, with our DFT code for the band gap and the permittivities, and pydefect 0.10.1 for the correction", "known_error": "This sort of defect wasn't checked systematically, but donors' levels deeper than 0.1 eV were 0.3 eV from measured ones on average, and anion vacancies' 0.5 eV; any level at which the 4f shell of Sm gains or loses an electron is missing, and so is any charge that needs one."}, "notes": ["The remaining notes are on the crystal's structure and ground state.", "Sm is calculated as trivalent, with its 4f electrons held in the core, so their moment and levels are left out. Its PAW file is pslibrary's, regenerated with an added f projector that was set by agreement with VASP.", "Sm's empty 4f level may really lie below the conduction band, and narrow the gap.", "The gap in r²SCAN is usually too narrow, unless a real 4f level lies inside it."], "caution": "Some of these results are doubtful; see the notes after them.", "structure": {"cell": {"a": 5.142, "b": 19.161, "c": 8.147}, "sites": [["Rb", "4c", 0, 0.2282, 0.25], ["Sm", "4c", 0, 0.9945, 0.25], ["Mo", "8d", 0.0208, 0.4011, 0.5134], ["O", "8d", 0.1017, 0.3174, 0.9783], ["O", "8d", 0.2253, 0.4037, 0.3393], ["O", "8d", 0.2473, 0.4641, 0.0019], ["O", "8d", 0.2369, 0.41, 0.6834]], "relaxed_in": "r²SCAN", "starting_structure": "a measured one from the Crystallography Open Database"}, "values": {"stable_charges": null, "transition_levels": null}, "ground_state": {"method": "r²SCAN", "program": "our DFT code", "energy_above_hull_meV_per_atom": 0, "magnetic_order_without_4f_moments": "none"}, "notes_on_the_results": {"notes": ["Charges from +2 to −2 were calculated, in a supercell of 96 atoms whose images lie 9.6 Å apart. There, at one mean-value k-point, away from Γ, VASP relaxed 23 defect structures with PBEsol, and then, with r²SCAN, the best at each charge that the defect held. A relaxation stops, often at its first step in the second functional, once it is predicted to gain under 4 meV more in the first or 8 meV in the second, and that gain is counted. One that runs out of steps may have up to 50 meV left. The size correction (after Kumagai and Oba) uses a static permittivity taken as 6.3 to 10.8 by axis. In our DFT code's perturbation theory with r²SCAN a polar vibration is too near zero in frequency to fix the permittivity, and that vibration is taken as real and very soft.", "VASP then ran HSE06 on five of the defect's structures and on the perfect cell, with the atoms held. Those are the states that were stable in r²SCAN or might become so, and the hybrid hasn't tested any other charge. The valence-band top is the perfect cell's highest level, moved by r²SCAN's step from its k-point to the true top, and the gap of 5.1 eV is HSE06's by our DFT code. The 4f electrons of Sm are held in the core, so any band edge, level or trapping that they would bring is left out.", "Its levels in HSE06 aren't settled, since not every run finished soundly.", "Counting from the valence-band top, the study from r²SCAN's energies, in the same gap, has (+2/+1) at 4.23 eV; (+1/−1) at 4.43 eV; (−1/−2) at 4.54 eV.", "These further numbers aren't settled. By HSE06's own states, at +2, −1 and −2, (+2/−2) lies 0.68 eV below the conduction-band bottom.", "The remaining notes are on the crystal's structure and ground state.", "Learned potentials relaxed some other structures of this formula and put them higher, and DFT didn't calculate them, so one may still be lower."]}, "run_times": {"this_property": ["Our DFT code, r²SCAN single point (48 atoms, 12 k-points): 25 s on 4 vCPUs (Intel Xeon).", "Our DFT code, HSE06 single point with band energies (48 atoms, 8 k-points, bands at 1 k-point): 2.6 min on 32 vCPUs (Intel Xeon).", "Our DFT code, r²SCAN single point with band energies (48 atoms, 24 k-points, bands at 4 k-points): 14 s on 16 vCPUs (AMD EPYC).", "Our DFT code, r²SCAN DFPT Γ-point phonons, permittivity and Born charges with their ground state (48 atoms, 12 k-points): 37 min on 16 vCPUs (Intel Xeon).", "pydefect, finite-size charge corrections, 24 runs: 2 to 4 s each on 4 vCPUs, summing to 58 s.", "Its runs, timed or not, include those on the perfect crystal, and the semilocal search for the defect's structures."]}}